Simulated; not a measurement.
{"formula": "MnGa4", "space_group": "Im-3m", "property": "magnetic moments under pressure", "method": {"name": "r²SCAN, from cells of slightly less and more volume with the shape and atoms relaxed, at 0 K", "program": "dft", "known_error": "In our tests of r²SCAN on three strongly magnetic metals, the net moment's fall with pressure was within 12% of the measured one in two of them, but three times too small in YFe₂, and in 29 crystals whose d ln m/d ln V was 1 or more, another meta-GGA found no magnetic order in half, and typically differed by a factor of two in the rest."}, "notes": ["The remaining notes are on the crystal's structure and ground state.", "r²SCAN can give a metal moments that are too large, or that the real one lacks, and can choose the wrong order."], "structure": {"cell": {"a": 5.568}, "sites": [["Mn", "2a", 0, 0, 0], ["Ga", "8c", 0.25, 0.25, 0.25]], "relaxed_in": "r²SCAN", "starting_structure": "a calculated one from the Materials Project"}, "values": {"log_moment_slope_with_log_volume": 2.42, "hydrostatic_bulk_modulus_GPa": 88.6}, "ground_state": {"method": "r²SCAN", "program": "dft", "energy_above_hull_meV_per_atom": 0, "magnetic_order": "antiferromagnetic"}, "notes_on_the_results": {"notes": ["With 2% less and more volume (steps of 0.02 in ln V), and the shape and atoms relaxed, in the same magnetic order, the pressure changes by +1.87 and −1.68 GPa, which is a bulk modulus of 88.6 GPa.", "The integral of the spin density's size, which is 0.51 μB per atom, changes by −4.79% when squeezed and by +4.91% when stretched, so d ln m/d ln V is 2.42."]}, "run_times": {"this_property": ["r²SCAN relaxation in a fixed cell, 3 runs (10 atoms, 500 k-points, spin-polarised, 1 step): 26 to 27 s each on 16 vCPUs (AMD EPYC), summing to 79 s."]}}